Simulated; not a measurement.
{"formula": "Eu2YTaO7", "space_group": "Cmcm", "property": "magnetic ordering temperature, exchange couplings and magnons", "method": {"name": "r²SCAN+U (U = 5.4 eV on Eu) linear response, with a classical Monte Carlo", "program": "The DFT code and UppASD 6.0.2", "known_error": "Our tests had too few crystals with such spins to give its error."}, "notes": ["These values belong to the calculated collinear order, which may well not be the real one, and another order would have others.", "The spins are turned slightly, with all the electrons free to relax, and the energy is mapped on E = −Σ J e·e over pairs of unit vectors, so a positive J favours parallel spins.", "The response is on a k-mesh of 64 points, with 232 empty bands and a smearing of 0.05 eV.", "The Curie–Weiss temperature is much rougher than an ordering temperature, and can have the wrong sign where couplings compete.", "With the same couplings, quantum spins S would have mean-field and Curie–Weiss temperatures (S + 1)/S times as large as these classical ones.", "The model leaves out the spins' dipolar energy, which matters where they order at a few kelvin.", "With a U the couplings and magnons may still be too strong. Classical spins order too low, which can hide that in the temperature.", "The values leave out spin–orbit coupling.", "The remaining notes are on the crystal's structure and ground state.", "r²SCAN puts Eu's filled 4f levels too high, which narrows the gap of a compound of divalent Eu or closes it, and its volume can be 5% too small. It also binds trivalent Eu too weakly, by about 0.6 eV for each Eu atom beyond its usual error, in our test against measurement.", "Beside the open 4f shell of trivalent Ce, Eu or Yb, the gap in r²SCAN usually opens at the 4f levels, and was 4 to 8 times too narrow in our tests on five oxides.", "r²SCAN can choose the wrong magnetic order, or give one to a crystal that really has none."], "caution": "Some of these results are doubtful; see the notes after them.", "structure": {"cell": {"a": 7.374, "b": 10.702, "c": 7.581}, "sites": [["Eu", "8g", 0.235, 0.2666, 0.25], ["Y", "4a", 0, 0, 0], ["Ta", "4b", 0, 0.5, 0], ["O", "4c", 0, 0.1348, 0.25], ["O", "4c", 0, 0.4414, 0.25], ["O", "4c", 0, 0.876, 0.25], ["O", "16h", 0.199, 0.3779, 0.5294]], "relaxed_in": "r²SCAN", "starting_structure": "a guess, made by putting other elements into another crystal's structure, and relaxing or resizing it with learned potentials"}, "values": {"curie_temperature_K": null}, "ground_state": {"method": "r²SCAN", "program": "dft", "energy_above_hull_meV_per_atom": 34, "magnetic_order": "ferromagnetic", "kind_of_order_is_decided_in_this_method": false}, "notes_on_the_results": {"notes": ["None of the figures below is given as a value, since its Eu has the moment of the trivalent ion, whose real orbital moment cancels its spin, so that the real crystal may lack the model's spins on Eu.", "In this calculation it is an insulator. Its spins are Eu 6.00 μB, with what they induce around them.", "The chief couplings in meV, each with the first atom's number of such neighbours: Eu–Eu +1.01 (1 at 3.47 Å), −0.18 (2 at 3.81 Å), −0.10 (1 at 3.91 Å), −0.03 (2 at 5.36 Å), −0.02 (2 at 7.17 Å).", "All of one atom's couplings add up to: Eu +0.47 meV. The model fades them out between 7 and 14 Å, and each sum is of the faded ones, though the chief couplings are given whole.", "Cooled in UppASD, the model ends in another collinear order, 0.40 meV per spin below this order. That gain is 63.1% of the cooled state's energy. In that state the Eu–Eu pairs at 3.81 Å that are parallel in this order have a mean cosine of −1.00, and the Eu–Eu pairs at 7.17 Å that are parallel in this order have a mean cosine of −1.00.", "In a classical Monte Carlo (UppASD) the cooled state orders at 0.81 K, against 5.0 K in mean field. That state isn't the collinear order that was calculated. Couplings from small turns may not hold so far from the calculated order, so they suggest only that turning some spins would lower it. The Curie–Weiss temperature is +1.8 K for these classical spins.", "In our tests this response put near neighbours' couplings up to about 4 meV too far in favour of the order that it started from. With couplings as weak as these, that can decide whether the order is stable, and raise its temperature and its magnons' energies and speeds.", "The remaining notes are on the crystal's structure and ground state.", "Its Eu has a moment of about 6 μB, which marks it as trivalent, or nearly so. The real trivalent ion has no moment in its ground state, since its orbital moment, which is left out here, cancels its spin. r²SCAN also puts its one empty majority-spin 4f level at or just above the Fermi level, which closes any real gap or makes it far too narrow.", "The magnetic order is undecided, since the lowest states are too close to rank with confidence.", "The gap depends on the order: in r²SCAN and on the same k-points, another state, with opposed spins and no net moment, has a gap that is 0.18 eV wider."]}, "run_times": {"this_property": ["r²SCAN+U single point (22 atoms, 48 k-points, spin-polarised, light settings): 36 s on 4 vCPUs (Intel Xeon).", "r²SCAN+U single point with exchange couplings (22 atoms, 64 k-points, spin-polarised): 8.6 min on 16 vCPUs (Intel Xeon).", "UppASD, classical Heisenberg Monte Carlo temperature scan with the model's ground state (4 spins and 320 couplings per cell, supercells of some thousands of spins): 36 s on 16 vCPUs (AMD EPYC).", "Together these used 2.5 vCPU-hours."]}}